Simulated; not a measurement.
{"formula": "Tl2Ag2ThTe4", "space_group": "C2/m", "property": "spin–orbit splittings at the band edges", "method": {"name": "r²SCAN with spin–orbit coupling", "program": "dft", "known_error": "In our tests on 11 semiconductors with no atom heavier than tellurium, r²SCAN's split-off energies were typically 5% under the measured ones (in Carrier and Wei, arXiv:cond-mat/0403409), while its gaps are usually too narrow, and its spin splittings have had only one test against measurement (Sakano et al., arXiv:1205.3005)."}, "notes": ["The bands, and so the gap, were made self-consistent with spin–orbit coupling, with no atom moved.", "The crystal has an inversion, which with time reversal keeps every level twofold, so no band's spins are split.", "The remaining notes are on the crystal's structure and ground state.", "r²SCAN+rVV10 puts Cu's and Ag's filled d levels too high, so such a compound's gap is typically 0.6 to 1.1 eV too narrow, and can close."], "structure": {"cell": {"a": 16.079, "b": 4.492, "c": 8.415, "beta": 111.1}, "sites": [["Tl", "4i", 0.1339, 0, 0.5752], ["Ag", "4i", 0.3124, 0, 0.0028], ["Th", "2a", 0, 0, 0], ["Te", "4i", 0.2053, 0, 0.2181], ["Te", "4i", 0.4861, 0, 0.2494]], "relaxed_in": "r²SCAN+rVV10", "starting_structure": "a calculated one from the Alexandria database"}, "values": {"r²SCAN_gap_without_the_coupling_eV": 1.18, "r²SCAN_gap_with_the_coupling_eV": 1.1, "valence_top_at": "Γ", "conduction_bottom_at": "Γ", "valence_spin_splitting_meV": 0, "valence_spin_splitting_coefficient_α_eV_Å": 0, "conduction_spin_splitting_meV": 0, "conduction_spin_splitting_coefficient_α_eV_Å": 0}, "ground_state": {"method": "r²SCAN+rVV10", "program": "dft", "energy_above_hull_meV_per_atom": 12, "magnetic_order": "none"}, "notes_on_the_results": {"notes": ["Without the coupling, neither edge is a threefold level that lies clear of the other bands, so no split-off energy is given.", "The remaining notes are on the crystal's structure and ground state.", "The crystal lies 12 meV per atom above another structure of this formula, one from our own calculations in space group C2/m too but with its atoms arranged differently."]}, "run_times": {"this_property": ["r²SCAN single point, 2 runs (9 atoms): 14 s (36 k-points) and 32 s (144 k-points) on 4 vCPUs (Intel Xeon).", "r²SCAN single point with band energies (9 atoms, 36 k-points, bands at 85 k-points): 9 s on 16 vCPUs (Intel Xeon).", "r²SCAN single point with band energies (9 atoms, 36 k-points, bands at 20 k-points): 20 s on 4 vCPUs (Intel Xeon).", "r²SCAN+SOC single point with band energies (9 atoms, 36 k-points, with a search for the band edges over many further k-points): 21 s on 16 vCPUs (Intel Xeon).", "Together these used 12 vCPU-minutes."]}}